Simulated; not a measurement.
{"material": "amorphous SiO₂/largely crystalline HfO₂ with an oxide layer of 50% Ba and 50% Nb", "family": "dipole layers between amorphous silica and largely crystalline hafnia", "design": {"dopant": "Ba", "codopant": "Nb", "share": 50}, "added_cations_1e14_per_cm2": {"Ba": 3.63, "Nb": 3.63}, "method": "Learned potentials made this structure. NEP89 quenched the two films, and PET-MAD relaxed them, and then, with every mass set to 25 u, melted the middle of the stack at 5000 K, held it at 3200 K for 4.5 ps, cooled it to 1400 K in 9 ps and then to 100 K, and relaxed it. r²SCAN at 500 eV (PAW, Γ point, dipole correction) then relaxed it for up to 12 steps, towards 0.12 eV/Å. Atoms tagged 0 stayed where the potentials put them, and those tagged 2 moved as one body. The undoped stacks' and crystalline oxides' values were calculated beforehand in the DFT code, with the same PAW files. A threshold shift is the vacuum step of a blank, which is the same stack with a layer of HfO₂, less this stack's.", "check_against_measurements": "This method missed its check: for six elements, differences between mean shifts were 0.32 V off, where 0.25 was allowed and predicting no change gives 0.44. That supports a large change's direction, and not its size. The other quantities are unchecked. No measured shift was compared for Ba. No measured shift was compared for Nb.", "limits": "There is no silicon channel, gate metal or fixed charge, and the layer was put at the interface by hand. The potentials have no explicit long-range electrostatics. PET-MAD's energies favour large dipoles more than r²SCAN's do, so it probably exaggerates differences between layers. The slab's free faces can set its gap. The melt's height is fixed by an assumed volume for each oxide, which the added thickness mostly repeats.", "note": "This is one small glass. Its step scatters from glass to glass by 0.6 to 1.2 V, depending on the layer, so only the mean of many is a prediction. A state's shares are as the DFT code divides it among the atoms, and another division would give other shares.", "zero_of_the_shifts": "The blank only adds HfO₂ to HfO₂, which should shift nothing, yet its vacuum step lies 0.26 ± 0.05 V from that of the stack with no layer, for an unknown cause. So the zero of these shifts is unsure by about that much, and those from the blank were mostly more negative than the measured ones.", "threshold_shift_of_all_cells_V": {"mean": -0.804, "standard_error": 0.074, "cells": 128, "mean_from_the_stack_with_no_layer": -0.539}, "r2SCAN": {"vacuum_step_hafnia_less_silica_eV": -0.292, "slab_gap_eV": 3.647, "highest_filled_state_shares": {"Si": 0.0, "O": 0.95, "Hf": 0.03, "Ba": 0.0, "Nb": 0.02}, "lowest_empty_state_shares": {"Si": 0.0, "O": 0.31, "Hf": 0.06, "Ba": 0.0, "Nb": 0.63}, "threshold_shift_V": -1.181, "largest_force_left_eV_per_angstrom": 0.897, "dopants": {"Ba": {"effective_coordination_number": 5.06, "oxygen_bond_angstrom": 2.657, "share_of_its_oxygens_on_Si": 0.33, "share_of_its_oxygens_on_Hf": 0.48}, "Nb": {"effective_coordination_number": 4.07, "oxygen_bond_angstrom": 1.885, "share_of_its_oxygens_on_Si": 0.12, "share_of_its_oxygens_on_Hf": 0.59}}, "Si_O_Si_bridges": 46, "oxygens_on_one_Si": 4, "O_O_bonds": 0}, "structure_from_the_learned_potentials": {"cell_angstrom": [10.5, 10.5, 30.0], "elements": "Si Si O O O O O Si O O Si O O O Si O O O Si O O Si Si O O O O Si O O O O Si O Si O Si O Si O O O O O Si O Si Si Si O O Si Si O O O O O O Si O O O O O Si O Si Si O Si O O O O Hf O Hf Hf Hf O O O O O O Hf Hf Hf O O O Hf Hf Hf O O O O O Hf O O O O Hf Hf O O Hf O Hf O O O Hf Hf O O O Hf Hf O O Hf O Hf Hf O Hf O Hf O O O O O O O O O O O O Ba O O O Ba O O Nb O O Nb Nb O O O O Ba O Nb O O Ba", "tags": "0001110101000000110010010001101100011110110111111000000001011011000101102221221221121121121221121121222211112222121212121211112221221111111122221111111111111111111111", "positions_angstrom": [[7.484, 8.54, 6.343], [7.099, 0.85, 6.332], [1.597, 6.34, 6.001], [5.577, 0.57, 12.157], [5.38, 4.012, 12.119], [8.326, 0.178, 11.881], [4.735, 9.194, 9.01], [1.901, 8.982, 11.805], [6.748, 2.186, 5.465], [0.399, 0.988, 11.371], [2.865, 2.581, 6.468], [6.34, 3.605, 7.576], [8.898, 7.745, 6.39], [1.711, 3.65, 6.031], [1.023, 4.974, 6.642], [5.766, 0.5, 7.232], [2.79, 4.984, 12.41], [8.013, 4.798, 12.066], [5.43, 6.338, 6.107], [4.28, 2.982, 5.828], [7.164, 2.417, 11.088], [6.027, 9.98, 8.482], [9.657, 0.68, 8.162], [9.853, 3.166, 11.489], [5.428, 6.012, 7.722], [2.886, 7.628, 7.958], [1.308, 4.886, 8.244], [4.17, 4.945, 11.512], [1.585, 6.261, 10.462], [9.919, 5.189, 6.451], [6.694, 0.112, 9.817], [1.059, 5.384, 18.529], [6.574, 5.019, 8.359], [10.076, 2.051, 8.956], [5.82, 3.424, 6.035], [1.586, 3.045, 10.221], [6.935, 0.822, 11.259], [3.63, 1.801, 13.48], [1.641, 6.089, 12.092], [6.456, 7.503, 5.677], [3.71, 1.658, 10.666], [9.73, 5.321, 10.129], [7.07, 8.876, 7.891], [2.075, 7.558, 12.622], [6.797, 3.968, 11.339], [6.605, 4.776, 9.934], [9.576, 4.72, 11.643], [3.941, 0.934, 12.141], [9.962, 0.138, 12.398], [3.097, 2.569, 8.068], [2.08, 8.963, 5.872], [1.762, 10.338, 6.702], [2.645, 7.499, 6.353], [8.332, 1.097, 7.352], [2.472, 10.2, 8.146], [7.482, 9.965, 5.532], [10.321, 6.966, 8.401], [2.369, 8.776, 10.272], [4.007, 6.961, 5.664], [0.564, 5.825, 9.321], [2.958, 10.116, 12.328], [2.395, 1.121, 5.947], [9.44, 10.016, 9.211], [3.836, 4.254, 10.06], [0.201, 0.15, 7.032], [9.241, 6.435, 7.28], [7.943, 5.784, 7.972], [0.2, 2.27, 10.438], [3.154, 8.936, 8.88], [0.257, 9.191, 12.017], [3.09, 2.846, 9.687], [5.884, 4.93, 5.379], [5.591, 4.205, 22.604], [5.594, 7.705, 22.598], [8.119, 0.711, 22.799], [0.422, 7.663, 20.508], [8.116, 7.71, 22.796], [4.335, 0.705, 24.182], [5.379, 0.715, 20.468], [9.585, 4.207, 24.194], [2.865, 7.702, 22.789], [8.767, 5.584, 17.556], [1.539, 9.438, 20.993], [0.344, 0.718, 22.6], [9.908, 0.382, 13.95], [4.753, 10.484, 15.54], [4.336, 4.203, 24.187], [7.801, 2.46, 19.078], [4.52, 8.575, 16.642], [5.625, 2.457, 24.562], [5.651, 2.649, 15.582], [0.34, 4.205, 22.611], [9.585, 7.708, 24.182], [8.021, 5.761, 19.455], [0.497, 4.312, 20.352], [3.185, 2.451, 24.616], [9.683, 9.125, 19.893], [1.632, 5.893, 21.011], [0.376, 9.46, 24.545], [6.936, 8.348, 12.736], [1.753, 9.456, 23.077], [0.343, 7.704, 22.6], [2.869, 0.708, 22.791], [3.186, 9.453, 24.603], [3.764, 6.346, 17.057], [0.196, 0.485, 20.472], [5.162, 4.214, 20.48], [6.519, 4.243, 18.937], [8.435, 5.963, 24.615], [9.588, 0.709, 24.185], [5.596, 0.715, 22.602], [1.749, 2.455, 23.09], [6.432, 5.854, 14.01], [5.624, 9.456, 24.549], [4.144, 2.458, 20.608], [7.001, 5.958, 23.087], [2.734, 2.276, 18.963], [8.116, 4.208, 22.808], [8.927, 10.013, 17.118], [3.186, 5.958, 24.613], [5.573, 7.831, 20.44], [7.004, 9.46, 23.086], [1.369, 2.458, 20.879], [1.453, 0.522, 18.943], [7.858, 9.592, 18.654], [6.7, 2.479, 20.923], [4.334, 7.702, 24.177], [1.748, 5.952, 23.09], [8.438, 9.458, 24.614], [2.901, 9.498, 19.184], [0.375, 5.96, 24.561], [7.001, 2.459, 23.092], [4.023, 0.702, 18.895], [4.267, 9.468, 20.766], [6.792, 9.541, 20.874], [4.402, 8.052, 18.719], [4.273, 6.104, 20.25], [6.658, 5.886, 21.012], [9.033, 1.055, 19.687], [0.788, 2.998, 18.489], [8.437, 2.458, 24.621], [5.624, 5.956, 24.554], [0.377, 2.455, 24.564], [2.865, 4.204, 22.804], [8.485, 8.234, 10.399], [3.489, 4.199, 18.926], [2.964, 2.118, 16.781], [1.83, 7.714, 19.062], [6.319, 4.981, 16.33], [2.826, 9.43, 17.134], [6.637, 0.791, 18.806], [5.612, 7.211, 13.23], [9.099, 3.898, 19.821], [8.724, 2.851, 17.296], [2.981, 6.129, 18.695], [10.164, 4.193, 17.356], [7.223, 7.599, 19.154], [6.39, 9.029, 17.138], [0.286, 3.999, 15.75], [9.61, 6.18, 20.535], [0.456, 0.802, 16.377], [0.142, 5.571, 12.543], [4.156, 1.689, 15.392], [4.72, 7.903, 14.72], [4.743, 6.463, 11.583], [7.412, 10.194, 15.042]]}, "structure_after_r2SCAN": {"cell_angstrom": [10.5, 10.5, 30.0], "elements": "Si Si O O O O O Si O O Si O O O Si O O O Si O O Si Si O O O O Si O O O O Si O Si O Si O Si O O O O O Si O Si Si Si O O Si Si O O O O O O Si O O O O O Si O Si Si O Si O O O O Hf O Hf Hf Hf O O O O O O Hf Hf Hf O O O Hf Hf Hf O O O O O Hf O O O O Hf Hf O O Hf O Hf O O O Hf Hf O O O Hf Hf O O Hf O Hf Hf O Hf O Hf O O O O O O O O O O O O Ba O O O Ba O O Nb O O Nb Nb O O O O Ba O Nb O O Ba", "tags": "0001110101000000110010010001101100011110110111111000000001011011000101102221221221121121121221121121222211112222121212121211112221221111111122221111111111111111111111", "positions_angstrom": [[7.484, 8.54, 6.343], [7.099, 0.85, 6.332], [1.597, 6.34, 6.001], [5.564, 0.614, 12.101], [5.436, 4.114, 12.149], [8.386, 0.198, 11.823], [4.735, 9.194, 9.01], [1.924, 8.968, 11.806], [6.748, 2.186, 5.465], [0.501, 0.911, 11.208], [2.865, 2.581, 6.468], [6.34, 3.605, 7.576], [8.898, 7.745, 6.39], [1.711, 3.65, 6.031], [1.023, 4.974, 6.642], [5.766, 0.5, 7.232], [2.817, 4.963, 12.371], [8.08, 4.694, 12.076], [5.43, 6.338, 6.107], [4.28, 2.982, 5.828], [7.16, 2.39, 11.111], [6.027, 9.98, 8.482], [9.657, 0.68, 8.162], [9.94, 3.099, 11.514], [5.428, 6.012, 7.722], [2.886, 7.628, 7.958], [1.308, 4.886, 8.244], [4.188, 4.937, 11.466], [1.58, 6.272, 10.453], [9.919, 5.189, 6.451], [6.714, 0.201, 9.738], [1.372, 5.608, 17.977], [6.574, 5.019, 8.359], [10.076, 2.051, 8.956], [5.82, 3.424, 6.035], [1.624, 3.075, 10.205], [6.949, 0.77, 11.231], [3.613, 1.951, 13.23], [1.669, 6.073, 12.08], [6.456, 7.503, 5.677], [3.697, 1.539, 10.526], [9.759, 5.239, 10.114], [7.07, 8.876, 7.891], [2.099, 7.544, 12.613], [6.831, 3.945, 11.333], [6.647, 4.76, 9.93], [9.633, 4.652, 11.641], [3.946, 0.92, 12.03], [10.018, 0.168, 12.275], [3.097, 2.569, 8.068], [2.08, 8.963, 5.872], [1.762, 10.338, 6.702], [2.645, 7.499, 6.353], [8.332, 1.097, 7.352], [2.472, 10.2, 8.146], [7.482, 9.965, 5.532], [10.321, 6.966, 8.401], [2.388, 8.767, 10.275], [4.007, 6.961, 5.664], [0.564, 5.814, 9.32], [2.97, 10.115, 12.33], [2.395, 1.121, 5.947], [9.456, 10.01, 9.193], [3.917, 4.169, 10.05], [0.201, 0.15, 7.032], [9.241, 6.435, 7.28], [7.943, 5.784, 7.972], [0.261, 2.261, 10.402], [3.154, 8.936, 8.88], [0.286, 9.183, 12.022], [3.114, 2.809, 9.668], [5.884, 4.93, 5.379], [5.898, 4.45, 22.062], [5.9, 7.95, 22.056], [8.426, 0.957, 22.256], [0.746, 7.898, 19.98], [8.423, 7.955, 22.253], [4.642, 0.95, 23.64], [5.694, 0.968, 19.938], [9.891, 4.452, 23.651], [3.172, 7.947, 22.246], [9.094, 5.808, 17.019], [1.867, 9.667, 20.457], [0.651, 0.963, 22.058], [10.061, 0.591, 13.779], [5.082, 10.881, 15.188], [4.643, 4.448, 23.645], [8.095, 2.718, 18.582], [4.902, 8.954, 16.138], [5.931, 2.702, 24.019], [5.932, 3.057, 15.094], [0.647, 4.45, 22.068], [9.892, 7.953, 23.64], [8.336, 5.998, 18.911], [0.798, 4.568, 19.804], [3.492, 2.696, 24.074], [9.999, 9.377, 19.423], [1.942, 6.144, 20.458], [0.683, 9.705, 24.002], [6.56, 8.686, 11.723], [2.06, 9.701, 22.535], [0.649, 7.949, 22.058], [3.176, 0.953, 22.249], [3.493, 9.698, 24.06], [4.069, 6.54, 16.548], [0.488, 0.719, 19.956], [5.458, 4.468, 19.949], [6.816, 4.501, 18.388], [8.742, 6.208, 24.073], [9.895, 0.954, 23.643], [5.902, 0.96, 22.06], [2.056, 2.7, 22.548], [6.825, 6.477, 13.512], [5.931, 9.701, 24.007], [4.459, 2.691, 20.12], [7.308, 6.203, 22.545], [3.026, 2.517, 18.521], [8.423, 4.454, 22.265], [9.367, 10.36, 16.828], [3.493, 6.203, 24.071], [5.884, 8.049, 19.899], [7.31, 9.705, 22.543], [1.68, 2.706, 20.345], [1.771, 0.754, 18.448], [8.187, 9.832, 18.239], [6.992, 2.743, 20.38], [4.64, 7.948, 23.635], [2.055, 6.198, 22.547], [8.744, 9.704, 24.071], [3.23, 9.73, 18.71], [0.682, 6.205, 24.019], [7.307, 2.704, 22.55], [4.329, 0.942, 18.394], [4.598, 9.698, 20.264], [7.118, 9.798, 20.306], [4.752, 8.332, 18.172], [4.575, 6.368, 19.718], [6.966, 6.126, 20.463], [9.296, 1.347, 19.314], [1.064, 3.229, 17.975], [8.744, 2.703, 24.079], [5.931, 6.202, 24.012], [0.683, 2.7, 24.022], [3.172, 4.449, 22.262], [8.638, 8.154, 10.369], [3.776, 4.431, 18.477], [3.246, 2.425, 16.371], [2.142, 7.967, 18.513], [6.701, 5.393, 15.796], [3.138, 9.682, 16.633], [6.951, 1.062, 18.238], [5.604, 7.525, 12.74], [9.407, 4.153, 19.255], [8.906, 3.062, 16.718], [3.265, 6.352, 18.155], [10.434, 4.348, 16.813], [7.542, 7.832, 18.619], [6.785, 9.359, 16.621], [0.568, 4.225, 15.212], [9.93, 6.424, 19.977], [1.058, 0.604, 15.882], [0.174, 5.549, 12.517], [4.431, 2.056, 15.01], [4.773, 8.256, 14.24], [4.64, 6.477, 11.359], [7.793, 11.363, 15.162]]}, "run_times": ["melt and quench of 2 cells with the learned potential PET-MAD, 64 runs (166 atoms): 2,887 to 5,037 s each on 4 vCPUs (AMD EPYC, Intel Xeon).", "r²SCAN relaxation, 128 runs (166 atoms): 111 to 1,310 s each on 16 vCPUs (AMD EPYC, Intel Xeon).", "HSE06 single point, 4 runs (166 atoms): 377 to 458 s each on 16 vCPUs (AMD EPYC)."]}